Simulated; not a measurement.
{"formula": "Y3Rh4As4", "space_group": "Immm", "property": "plasma frequency and Fermi velocity", "method": {"name": "r²SCAN", "program": "The DFT code and BoltzTraP2 26.3.1", "known_error": "In our tests on 28 metals, its plasma frequencies missed the measured ones by 13% in the median and were mostly too high, most of all in the magnets Fe and FeSn, at 1.7 and 2.6 times the measured."}, "notes": ["BoltzTraP2 interpolated the bands from 1178 irreducible k-points. The sums over the Fermi surface are at 300 K, without spin–orbit coupling. The plasma frequency is Drude's, unscreened. All electrons are taken to have one mean free path λ, which isn't calculated. Correlations that make electrons heavier are left out."], "values": {"plasma_frequency_eV": 2.51, "rms_fermi_velocity_1e5_m_per_s": 3.35, "resistivity_times_mean_free_path_1e-16_ohm_m2": 28.3, "lowest_plasma_frequency_eV": 1.87, "highest_plasma_frequency_eV": 3.23, "resistivity_times_mean_free_path_along_best_axis_1e-16_ohm_m2": 18.4, "resistivity_times_mean_free_path_along_worst_axis_1e-16_ohm_m2": 42.9}, "structure": {"cell": {"a": 4.068, "b": 7.096, "c": 13.618}, "sites": [["Y", "2a", 0, 0, 0], ["Y", "4j", 0.5, 0, 0.3752], ["Rh", "8l", 0, 0.2972, 0.3219], ["As", "4h", 0, 0.2079, 0.5], ["As", "4i", 0, 0, 0.2175]], "relaxed_in": "r²SCAN", "starting_structure": "a calculated one from the Alexandria database"}, "ground_state": {"method": "r²SCAN", "program": "dft", "energy_above_hull_meV_per_atom": 47, "magnetic_order": "none"}, "notes_on_the_results": {"notes": ["The plasma frequency is 3.23 eV along a, 2.24 along c and 1.87 along b, with a root mean square of 2.51. On their own k-mesh, these sums have 0.39 states per eV and atom at the Fermi level.", "The resistivity times λ is 18.4 × 10⁻¹⁶ Ω m² along a, 35.4 along c and 42.9 along b, with a harmonic mean of 28.3."]}, "run_times": {"this_property": ["r²SCAN single point with band energies, 7 runs (11 atoms, 240 k-points): from 8 s (bands at 77 k-points) to 31 s (bands at 1,178 k-points) on 16 vCPUs (AMD EPYC), summing to 2.2 min.", "BoltzTraP2, band interpolation and Boltzmann transport, 4 runs (11 atoms): from 3 s (5 bands, 77 irreducible k-points) to 8 s (6 bands, 1,178 irreducible k-points) on 4 vCPUs (AMD EPYC), summing to 18 s.", "Together these used 37 vCPU-minutes."]}}